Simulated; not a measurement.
{"formula": "CsRbAuAs", "space_group": "P2_1/m", "property": "relaxed structure and formation energy", "method": {"name": "r²SCAN+rVV10", "program": "dft"}, "notes": ["The values with spin–orbit coupling rest on a further run, with no atom moved. All the others leave it out.", "The hull is built from a list of measured and predicted phases of these elements, in the same method. Most of those were relaxed by a learned potential and then loosely by DFT, which in a few left the potential's cell as it was.", "In our tests the cohesive energies of 22 transition metals missed by 0.4 eV per atom on average, and a compound carries its elements' errors in proportion.", "The formation energy is relative to bcc Cs, bcc Rb, fcc Au and grey As.", "Our list of phases has no other structure of this formula, so none was compared."], "caution": "Some of these results are doubtful; see the notes after them.", "values": {"formation_energy_eV_per_atom": -0.602, "energy_above_hull_meV_per_atom": 1, "cohesive_energy_eV_per_atom": 2.72, "band_gap_eV": 1.01, "gap_is_direct": false, "least_direct_gap_eV": 1.14, "density_g_per_cm3": 6.04, "volume_Å3_per_atom": 33.72, "magnetic_order": "none", "formation_energy_with_spin_orbit_eV_per_atom": -0.597, "band_gap_with_spin_orbit_eV": 0.94, "least_direct_gap_with_spin_orbit_eV": 1.07, "dimensions_of_bonding": 3, "is_polar": false, "nearest_neighbours_Å": {"Au–As": 2.5, "Rb–As": 3.54, "Cs–Rb": 3.64}, "neighbours": {"Cs": "5 Rb at 3.64 to 4.46 Å, 4 Au (2 at 3.66 and 2 at 3.82 Å), 4 As (1 at 3.72, 1 at 3.73 and 2 at 4.00 Å) and 2 Cs at 3.91 Å", "Rb": "4 As (1 at 3.54, 1 at 3.60 and 2 at 3.65 Å), 4 Au (2 at 3.60 and 2 at 4.36 Å), 5 Cs at 3.64 to 4.46 Å and 2 Rb at 4.07 Å", "Au": "2 As at 2.50 Å (180° apart), 2 Au at 3.25 Å, 2 Rb at 3.60 Å and 4 Cs (2 at 3.66 and 2 at 3.82 Å)", "As": "2 Au at 2.50 Å (81° apart), 4 Rb (1 at 3.54, 1 at 3.60 and 2 at 3.65 Å) and 4 Cs (1 at 3.72, 1 at 3.73 and 2 at 4.00 Å)"}, "lowest_mixture_of_other_formulas": [{"formula": "Cs2AuAs", "space_group": "Cmcm", "share_of_atoms": 0.5, "formation_energy_eV_per_atom": -0.623, "structure_is_by_analogy": true}, {"formula": "Rb2AuAs", "space_group": "Cmcm", "share_of_atoms": 0.5, "formation_energy_eV_per_atom": -0.584, "structure_is_by_analogy": true}], "energy_above_that_mixture_meV_per_atom": 1}, "structure": {"cell": {"a": 6.37, "b": 6.495, "c": 6.879, "beta": 108.59}, "sites": [["Cs", "2e", 0.4573, 0.25, 0.833], ["Rb", "2e", 0.8103, 0.25, 0.5076], ["Au", "2a", 0, 0, 0], ["As", "2e", 0.2205, 0.25, 0.2619]], "relaxed_in": "r²SCAN+rVV10", "before_relaxation": {"source": "a calculated one from the Open Quantum Materials Database", "space_group": "P2_1/m", "cell": {"a": 6.61, "b": 6.634, "c": 6.688, "beta": 107.56}, "sites": [["Cs", "2e", 0.4759, 0.25, 0.8235], ["Rb", "2e", 0.8231, 0.25, 0.4833], ["Au", "2a", 0, 0, 0], ["As", "2e", 0.2338, 0.25, 0.2516]]}}, "notes_on_the_results": {"notes": ["DFT reaches this structure both by itself and after a learned potential has taken the relaxation's first steps. No distortion of lower symmetry was looked for, except any that an order of spins or orbitals brings, so the crystal may be unstable against one.", "No moments survive from a start with parallel spins.", "The band gap is indirect, from Γ to the zone-boundary point k = (0, 0, 0.5). The least direct gap lies at Γ. Here k is in the reciprocal axes of the conventional cell.", "At its size, the gap in r²SCAN+rVV10 is typically 20 to 40% too narrow, by our tests, and can be under half the real one."], "on_the_method": {"known_error": "On compounds with a large volume per atom in our tests, it missed measured formation enthalpies by 0.06 eV per atom and volumes by 1.7% on average. Its competing phases and elements may have used any of our builds. Put on one zero, their energies agreed within 0.13 meV per atom in nine of ten, but about one magnetic run in fifty ended in another state."}}, "run_times": {"relaxation_and_ground_state": ["The learned potential PET-MAD, first guess at the structure, which DFT may not use (8 atoms): 8 s on 4 vCPUs (AMD EPYC).", "r²SCAN+rVV10 single point, 4 runs (8 atoms): from 10 s (3×3×3 k-mesh) to 21 s (150 k-points) on 4 vCPUs (Intel Xeon), summing to 59 s.", "r²SCAN+rVV10 relaxation, 2 runs (8 atoms): 12 s (3×3×3 k-mesh, 5 steps) and 18 s (36 k-points, 7 steps) on 4 vCPUs (Intel Xeon).", "r²SCAN+rVV10 single point with band energies (8 atoms, 36 k-points, bands at 86 k-points): 6 s on 16 vCPUs (Intel Xeon).", "r²SCAN+rVV10 single point with band energies (8 atoms, 36 k-points, bands at 21 k-points): 18 s on 4 vCPUs (Intel Xeon).", "r²SCAN+rVV10+SOC single point with band energies (8 atoms, 3×3×3 k-mesh, bands at 13 k-points): 8 s on 16 vCPUs (Intel Xeon).", "Together these used 11 vCPU-minutes."]}}